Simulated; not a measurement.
{"material": "Pd on CdS(0001)", "family": "semiconductors under one contact", "design": {"semiconductor": "CdS", "face": "(0001)", "contact": "Pd"}, "name": "Pd on CdS(0001)", "semiconductor": "CdS", "semiconductor_face": "(0001)", "contact": "Pd", "contact_structure": "fcc", "contact_space_group": "Fm-3m", "spin": "none, so any magnetic order is left out", "terminating_element": null, "segregated_element": null, "method": "Periodic cells of alternating semiconductor and contact, each with two interfaces and its own orientation of the contact, which takes the strain. The learned potential PET-MAD chose each cell's endings and arrangement. Our DFT code then relaxed all but the semiconductor's middle in r²SCAN (PAW, 480 eV). A barrier joins r²SCAN's Fermi level to the bulk's HSE06 band edges through the electrostatic potential in that middle, with spin–orbit coupling in the valence edge. It is the named face's, and the interface energy is the mean of that face's and the opposite one's. The interface energy is against the bulk semiconductor and the strained contact, whose strain energy is the learned potential's, at the chemical potentials given, which are in the middle of any range that is left free, and against the pure element for any added atoms. That with no reservoir has each cell at the potentials that favour it least, of those that the two crystals allow. A relaxation has settled once its forces are under 0.12 eV/Å and the next step promises under 0.03 eV, or once they are under 0.35 eV/Å and two steps have gained under 0.03 eV.", "check_against_measurements": {"summary": "The calculated electron barriers were compared with 84 published values, for cleanly laid metals and a few silicides on 16 semiconductors, and their difference between two semiconductors under one contact was 0.42 eV off (root mean square), or 0.38 eV without two partly finished cases. Diamond, SiC, GaN and ZnO were then set aside, as their barriers had been 0.6 to 1.2 eV off in separate checks of changing the contact, and on the other eleven it was 0.30 eV off, against 0.58 eV for predicting none, with barriers that were 0.16 eV too low on average, and nearly 0.4 eV on ZnS, ZnTe and CdTe. The difference between two contacts on one III–V crystal was worse than predicting none, and so was that between two nitrides or other such compounds on Si or Ge. On Ge, counting a later comparison, six of the seven contacts that were calculated under 0.35 eV measure 0.49 to 0.60. The ordered alloys, InAs, GaSb, AlSb, AlP, BP, BAs, BeTe, CdSe, the polar faces of CdS, compound contacts on any of these but Si and Ge, hole barriers, interface energies and the effect of changing the face are unchecked.", "properties": {"electron barrier": {"bar": "missed, with an error in a change of 0.42 eV, against a bar of 0.40 and 1.50 for predicting no change, once two partly finished cases are counted", "least_change_taken_as_resolved": "0.45 eV"}}, "failed": {"a barrier's change between two contacts on one III–V crystal": "an error in a change of 0.22 eV, against a bar of 0.40 and 0.17 for predicting no change", "a barrier's change between two nitrides or other such compounds on Si or Ge": "an error in a change of 0.36 eV, against a bar of 0.40 and 0.26 for predicting no change"}}, "notes": ["on this polar face the barrier is rough, as the potential's slope in the semiconductor's middle is followed in a straight line to the face", "every interface is clean and at 0 K; the search lets the outer 3 to 4 Å of each crystal mix, which for a reactive metal can take up most or all of the contact, as that may be only 11 Å thick", "the search is short and can miss the lowest arrangement, and the barriers have no image lowering or band bending", "the k-mesh is shifted to leave out the zone's centre, so states at a band's very edge aren't sampled; a negative barrier means that the Fermi level lies in the band, and its size is rough", "VASP supplied the band edges' small steps from the k-mesh to the true extrema, and the spin–orbit shift", "the search could add or remove outer atoms, so the element that meets the contact needn't be the one that usually ends this face"], "caution": "Some of these results are doubtful; see the notes after them.", "electron_barrier_eV": 0.3, "hole_barrier_eV": 1.86, "hse06_band_gap_eV": 2.16, "interface_energy_J_per_m2": 0.61, "interface_energy_with_no_reservoir_J_per_m2": 0.87, "values_are": "means over the cells", "cells_without_a_result": 0, "barrier_standard_error_eV": 0.1, "barrier_standard_error_is": "from these cells' scatter", "chemical_potentials_against_the_elements_eV": {"Cd": -0.81, "S": -0.81, "Pd": 0.0}, "cells": [{"contact_face": "(111)", "contact_strains_percent": [-1.2, -1.2], "area_angstrom2": 45.2, "formula": "Cd22Pd39S23", "electron_barrier_eV": 0.48, "hole_barrier_eV": 1.68, "interface_energy_J_per_m2": 0.51, "rough_electron_barrier_at_the_opposite_face_eV": 0.15, "k_mesh": [4, 4, 1], "largest_force_eV_per_angstrom": 0.116, "relaxation_settled": true, "thickest_mixed_layer_angstrom": 0.9, "contact_atoms": 39, "contact_atoms_over_3.6_angstrom_from_the_semiconductors": 18, "structure_from_the_learned_potential": {"lattice_angstrom": [[0.0, 7.223, 0.0], [-6.256, -3.612, 0.0], [-3.072, 0.076, 36.993]], "species": ["Pd", "Pd", "Pd", "Pd", "Pd", "Pd", "Pd", "Cd", "Pd", "Pd", "Pd", "Pd", "Pd", "Pd", "S", "S", "Cd", "Cd", "Cd", "S", "S", "S", "Cd", "Cd", "Cd", "S", "S", "S", "Cd", "Cd", "Cd", "S", "S", "S", "Cd", "Cd", "Cd", "S", "S", "S", "Cd", "Cd", "Cd", "S", "S", "S", "Cd", "Cd", "Cd", "S", "S", "S", "Cd", "Cd", "Cd", "Pd", "Pd", "Pd", "Pd", "S", "Pd", "S", "S", "Pd", "Pd", "Pd", "Pd", "Pd", "Pd", "Pd", "Pd", "Pd", "Pd", "Pd", "Pd", "Pd", "Pd", "Pd", "Pd", "Pd", "Pd", "Pd", "Pd", "Pd"], "cartesian_positions_angstrom": [[-0.183, 3.368, -16.18], [-1.098, 5.938, -16.141], [-4.644, 1.796, -16.134], [-1.992, 1.28, -16.126], [-5.532, -2.86, -16.112], [-3.767, -0.814, -16.019], [-2.889, 3.855, -16.0], [-0.435, 1.855, -13.874], [-5.835, 2.855, -13.866], [-4.912, 0.256, -13.834], [-1.405, 4.408, -13.836], [-2.254, -0.256, -13.753], [-3.141, 2.315, -13.694], [-4.067, 4.888, -13.415], [-6.162, 1.294, -12.134], [-2.14, 1.151, -11.824], [-2.555, 3.861, -11.387], [-5.751, -3.22, -11.365], [-4.08, -0.582, -11.335], [-2.109, 3.641, -8.911], [-6.225, 3.624, -8.902], [-4.194, -0.034, -8.864], [-4.164, 2.395, -8.043], [-2.076, -1.185, -8.04], [-0.033, 2.406, -8.034], [-6.256, -1.204, -5.5], [-2.085, 6.019, -5.5], [-4.17, 2.408, -5.5], [-4.17, 0.0, -4.666], [0.0, 0.0, -4.666], [-2.085, 3.612, -4.666], [-4.17, 0.0, -2.112], [0.0, 0.0, -2.112], [-2.085, 3.612, -2.112], [-6.256, -1.204, -1.277], [-2.085, 6.019, -1.277], [-4.17, 2.408, -1.277], [-6.256, -1.204, 1.277], [-2.085, 6.019, 1.277], [-4.17, 2.408, 1.277], [-4.17, 0.0, 2.112], [0.0, 0.0, 2.112], [-2.085, 3.612, 2.112], [-4.17, 0.0, 4.666], [0.0, 0.0, 4.666], [-2.085, 3.612, 4.666], [-6.256, -1.204, 5.5], [-2.085, 6.019, 5.5], [-4.17, 2.408, 5.5], [-4.193, 2.436, 8.059], [0.002, 2.336, 8.063], [-2.051, -1.176, 8.065], [-4.191, 0.004, 8.739], [-2.061, 3.62, 8.752], [-6.235, 3.569, 9.119], [-1.695, 6.163, 11.294], [-4.463, -0.108, 11.478], [-2.126, 3.425, 11.481], [-0.133, 1.41, 11.506], [-2.462, 1.128, 11.518], [-4.899, 2.626, 11.56], [-4.093, 4.787, 12.025], [-0.203, 4.575, 12.246], [-2.398, 0.856, 13.808], [-0.601, 2.882, 13.951], [-3.313, 3.413, 14.018], [-4.175, -1.266, 14.04], [-1.492, 5.494, 14.035], [-5.989, -3.319, 14.067], [-5.044, 1.326, 14.084], [-2.67, -0.686, 16.254], [-3.557, 1.865, 16.277], [-5.359, -0.218, 16.323], [-0.904, 1.361, 16.27], [-4.467, 4.438, 16.346], [-6.248, 2.379, 16.358], [-1.778, 3.935, 16.296], [-3.86, 0.33, 18.574], [-4.764, 2.902, 18.61], [-0.296, 4.428, 18.606], [-2.067, 2.386, 18.579], [-5.662, -1.754, 18.622], [-1.179, -0.19, 18.59], [-2.965, 4.986, 18.557]]}, "structure_relaxed_in_r2scan": {"lattice_angstrom": [[0.0, 7.223, 0.0], [-6.256, -3.612, 0.0], [-3.11, 0.085, 37.002]], "species": ["Pd", "Pd", "Pd", "Pd", "Pd", "Pd", "Pd", "Cd", "Pd", "Pd", "Pd", "Pd", "Pd", "Pd", "S", "S", "Cd", "Cd", "Cd", "S", "S", "S", "Cd", "Cd", "Cd", "S", "S", "S", "Cd", "Cd", "Cd", "S", "S", "S", "Cd", "Cd", "Cd", "S", "S", "S", "Cd", "Cd", "Cd", "S", "S", "S", "Cd", "Cd", "Cd", "S", "S", "S", "Cd", "Cd", "Cd", "Pd", "Pd", "Pd", "Pd", "S", "Pd", "S", "S", "Pd", "Pd", "Pd", "Pd", "Pd", "Pd", "Pd", "Pd", "Pd", "Pd", "Pd", "Pd", "Pd", "Pd", "Pd", "Pd", "Pd", "Pd", "Pd", "Pd", "Pd"], "cartesian_positions_angstrom": [[-0.201, 3.378, -16.189], [-1.103, 5.942, -16.153], [-4.654, 1.779, -16.148], [-2.011, 1.271, -16.131], [-5.544, -2.863, -16.138], [-3.778, -0.83, -16.003], [-2.906, 3.848, -15.989], [-0.437, 1.865, -13.92], [-5.823, 2.879, -13.896], [-4.91, 0.254, -13.846], [-1.42, 4.424, -13.856], [-2.249, -0.244, -13.759], [-3.14, 2.309, -13.687], [-4.067, 4.9, -13.368], [-6.17, 1.303, -12.153], [-2.12, 1.126, -11.78], [-2.523, 3.824, -11.399], [-5.771, -3.239, -11.374], [-4.105, -0.544, -11.334], [-2.1, 3.645, -8.906], [-6.219, 3.613, -8.887], [-4.198, -0.03, -8.846], [-4.154, 2.398, -8.051], [-2.074, -1.181, -8.05], [-0.035, 2.397, -8.043], [-6.256, -1.204, -5.5], [-2.085, 6.019, -5.5], [-4.17, 2.408, -5.5], [-4.17, 0.0, -4.666], [0.0, 0.0, -4.666], [-2.085, 3.612, -4.666], [-4.17, 0.0, -2.112], [0.0, 0.0, -2.112], [-2.085, 3.612, -2.112], [-6.256, -1.204, -1.277], [-2.085, 6.019, -1.277], [-4.17, 2.408, -1.277], [-6.256, -1.204, 1.277], [-2.085, 6.019, 1.277], [-4.17, 2.408, 1.277], [-4.17, 0.0, 2.112], [0.0, 0.0, 2.112], [-2.085, 3.612, 2.112], [-4.17, 0.0, 4.666], [0.0, 0.0, 4.666], [-2.085, 3.612, 4.666], [-6.256, -1.204, 5.5], [-2.085, 6.019, 5.5], [-4.17, 2.408, 5.5], [-4.199, 2.421, 8.042], [-0.002, 2.321, 8.046], [-2.044, -1.206, 8.052], [-4.183, -0.014, 8.748], [-2.067, 3.587, 8.811], [-6.234, 3.556, 9.183], [-1.678, 6.214, 11.324], [-4.405, 0.029, 11.465], [-2.203, 3.484, 11.544], [-0.12, 1.584, 11.488], [-2.409, 1.194, 11.506], [-4.975, 2.744, 11.629], [-4.072, 4.94, 11.811], [-0.194, 4.599, 12.226], [-2.408, 0.819, 13.796], [-0.593, 2.862, 13.974], [-3.3, 3.348, 14.106], [-4.158, -1.362, 13.95], [-1.484, 5.466, 14.056], [-5.993, -3.347, 14.097], [-5.039, 1.287, 14.109], [-2.669, -0.704, 16.226], [-3.57, 1.825, 16.319], [-5.353, -0.269, 16.329], [-0.904, 1.329, 16.286], [-4.465, 4.41, 16.362], [-6.243, 2.341, 16.388], [-1.767, 3.912, 16.325], [-3.883, 0.321, 18.575], [-4.786, 2.889, 18.635], [-0.32, 4.409, 18.621], [-2.09, 2.393, 18.591], [-5.688, -1.767, 18.642], [-1.2, -0.201, 18.598], [-2.99, 4.993, 18.55]]}}, {"contact_face": "(111)", "contact_strains_percent": [-0.2, -0.2], "area_angstrom2": 105.4, "formula": "Cd48Pd96S53", "electron_barrier_eV": 0.26, "hole_barrier_eV": 1.9, "interface_energy_J_per_m2": 0.65, "rough_electron_barrier_at_the_opposite_face_eV": 0.21, "depth_of_the_deepest_atom_whose_bonding_differs_from_the_bulks_angstrom": 4.2, "k_mesh": [4, 4, 1], "largest_force_eV_per_angstrom": 0.058, "relaxation_settled": true, "thickest_mixed_layer_angstrom": 1.0, "contact_atoms": 96, "contact_atoms_over_3.6_angstrom_from_the_semiconductors": 62, "structure_from_the_learned_potential": {"lattice_angstrom": [[-2.085, 10.835, 0.0], [-8.341, -7.223, 0.0], [1.052, -5.338, 37.605]], "species": ["Pd", "Pd", "Pd", "Pd", "Pd", "Pd", "Pd", "Pd", "Pd", "Pd", "Pd", "Pd", "Pd", "Pd", "Pd", "Pd", "Pd", "Pd", "Pd", "Pd", "Pd", "Pd", "Pd", "Pd", "Pd", "Pd", "Pd", "Pd", "Pd", "Pd", "Pd", "Pd", "S", "S", "S", "S", "Cd", "Cd", "Cd", "Cd", "Cd", "Cd", "Pd", "S", "S", "S", "S", "S", "S", "S", "Cd", "Cd", "Cd", "Cd", "Cd", "Cd", "Cd", "S", "S", "S", "S", "S", "S", "S", "Cd", "Cd", "Cd", "Cd", "Cd", "Cd", "Cd", "S", "S", "S", "S", "S", "S", "S", "Cd", "Cd", "Cd", "Cd", "Cd", "Cd", "Cd", "S", "S", "S", "S", "S", "S", "S", "Cd", "Cd", "Cd", "Cd", "Cd", "Cd", "Cd", "S", "S", "S", "S", "S", "S", "S", "Cd", "Cd", "Cd", "Cd", "Cd", "Cd", "Cd", "S", "S", "S", "S", "S", "S", "S", "Cd", "Cd", "Cd", "Cd", "Cd", "Cd", "Cd", "Pd", "Pd", "S", "S", "S", "S", "S", "S", "S", "Pd", "Pd", "Pd", "Pd", "Pd", "Pd", "Pd", "Pd", "Pd", "Pd", "Pd", "Pd", "Pd", "Pd", "Pd", "Pd", "Pd", "Pd", "Pd", "Pd", "Pd", "Pd", "Pd", "Pd", "Pd", "Pd", "Pd", "Pd", "Pd", "Pd", "Pd", "Pd", "Pd", "Pd", "Pd", "Pd", "Pd", "Pd", "Pd", "Pd", "Pd", "Pd", "Pd", "Pd", "Pd", "Pd", "Pd", "Pd", "Pd", "Pd", "Pd", "Pd", "Pd", "Pd", "Pd", "Pd", "Pd", "Pd", "Pd", "Pd", "Pd"], "cartesian_positions_angstrom": [[-5.147, -0.616, -15.901], [-8.286, 2.977, -15.9], [-2.527, -1.537, -15.891], [-6.182, 4.797, -15.868], [-1.494, 5.693, -15.861], [-2.009, 8.392, -15.859], [-0.983, 2.989, -15.869], [-6.721, -5.128, -15.864], [-7.22, -2.424, -15.854], [-4.621, -3.337, -15.841], [-3.063, 1.201, -15.856], [-5.659, 2.092, -15.846], [-0.47, 0.282, -15.841], [-7.74, 0.286, -15.824], [-4.1, 6.578, -15.793], [-3.583, 3.886, -15.791], [-3.525, -0.298, -13.681], [-6.724, 3.261, -13.639], [-9.383, 4.174, -13.622], [-8.247, -1.163, -13.578], [-7.193, 6.029, -13.569], [-5.699, -2.087, -13.56], [-7.761, -3.971, -13.569], [-3.081, 9.586, -13.567], [-5.121, 7.77, -13.547], [-6.126, 0.605, -13.56], [-2.079, 4.192, -13.541], [-2.548, 6.843, -13.525], [-8.748, 1.49, -13.522], [-1.517, 1.495, -13.516], [-4.11, 2.366, -13.488], [-4.658, 5.03, -13.452], [-7.843, 4.492, -11.984], [-4.082, -1.738, -11.969], [-8.785, -2.664, -11.968], [-1.996, 8.387, -11.919], [-0.516, 0.293, -11.334], [-6.183, -3.619, -11.311], [-4.184, 6.496, -11.294], [-7.446, 0.264, -11.293], [-2.546, 2.632, -11.251], [-5.519, 3.091, -11.244], [-4.498, 0.521, -11.259], [-4.202, 0.08, -8.934], [-8.304, 0.02, -8.93], [-2.114, 3.588, -8.919], [-0.044, 0.023, -8.892], [-4.169, 7.203, -8.898], [-6.248, 3.623, -8.862], [-6.256, -3.587, -8.839], [-2.058, 6.011, -8.072], [-2.162, -1.17, -8.07], [-8.348, 2.419, -8.061], [-8.374, -4.794, -8.03], [-6.22, -1.148, -8.026], [-6.253, 6.014, -8.027], [-4.18, 2.426, -7.984], [-8.341, -4.816, -5.5], [-2.085, 6.019, -5.5], [-6.256, -1.204, -5.5], [-8.341, 2.408, -5.5], [-2.085, -1.204, -5.5], [-4.17, 2.408, -5.5], [-6.256, 6.019, -5.5], [-6.256, -3.612, -4.666], [-8.341, 0.0, -4.666], [-4.17, 0.0, -4.666], [-6.256, 3.612, -4.666], [0.0, 0.0, -4.666], [-2.085, 3.612, -4.666], [-4.17, 7.223, -4.666], [-6.256, -3.612, -2.112], [-8.341, 0.0, -2.112], [-4.17, 0.0, -2.112], [-6.256, 3.612, -2.112], [0.0, 0.0, -2.112], [-2.085, 3.612, -2.112], [-4.17, 7.223, -2.112], [-8.341, -4.816, -1.277], [-2.085, 6.019, -1.277], [-6.256, -1.204, -1.277], [-8.341, 2.408, -1.277], [-2.085, -1.204, -1.277], [-4.17, 2.408, -1.277], [-6.256, 6.019, -1.277], [-8.341, -4.816, 1.277], [-2.085, 6.019, 1.277], [-6.256, -1.204, 1.277], [-8.341, 2.408, 1.277], [-2.085, -1.204, 1.277], [-4.17, 2.408, 1.277], [-6.256, 6.019, 1.277], [-6.256, -3.612, 2.112], [-8.341, 0.0, 2.112], [-4.17, 0.0, 2.112], [-6.256, 3.612, 2.112], [0.0, 0.0, 2.112], [-2.085, 3.612, 2.112], [-4.17, 7.223, 2.112], [-6.256, -3.612, 4.666], [-8.341, 0.0, 4.666], [-4.17, 0.0, 4.666], [-6.256, 3.612, 4.666], [0.0, 0.0, 4.666], [-2.085, 3.612, 4.666], [-4.17, 7.223, 4.666], [-8.341, -4.816, 5.5], [-2.085, 6.019, 5.5], [-6.256, -1.204, 5.5], [-8.341, 2.408, 5.5], [-2.085, -1.204, 5.5], [-4.17, 2.408, 5.5], [-6.256, 6.019, 5.5], [-1.973, -1.142, 8.046], [-4.051, 2.377, 8.068], [-8.385, -4.815, 8.072], [-2.138, 6.036, 8.073], [-8.34, 2.316, 8.076], [-6.309, -1.226, 8.059], [-6.286, 5.976, 8.073], [-6.209, 3.474, 8.634], [-4.131, -0.066, 8.71], [-4.222, 7.279, 8.851], [-6.31, -3.6, 8.988], [-8.388, -0.068, 8.968], [-10.324, 3.659, 8.97], [-2.06, 3.675, 9.024], [-6.322, 6.301, 10.65], [-4.815, -1.879, 10.807], [-5.093, 0.388, 11.214], [-6.078, 4.024, 11.207], [-3.67, 8.157, 11.274], [-7.694, -3.858, 11.288], [-9.593, 3.507, 11.549], [-2.613, 4.456, 11.57], [-8.562, -0.244, 11.593], [-5.534, 2.216, 12.497], [-2.376, 6.815, 12.591], [-4.61, 5.015, 12.65], [-8.878, -2.465, 12.648], [-8.442, -5.504, 12.653], [-3.047, 9.836, 12.676], [-7.733, 4.507, 12.664], [-6.577, -0.621, 12.696], [-8.455, 1.752, 12.693], [-5.983, -3.519, 12.676], [-5.313, 7.824, 12.721], [-3.568, -0.116, 12.761], [-2.759, 2.563, 12.765], [-4.073, 6.672, 14.881], [-7.216, -2.318, 14.888], [-6.18, 4.892, 14.893], [-1.987, 8.48, 14.899], [-0.972, 3.081, 14.903], [-2.519, -1.454, 14.93], [-6.704, -5.045, 14.907], [-0.45, 0.362, 14.946], [-7.74, 0.387, 14.964], [-4.614, -3.247, 14.947], [-5.125, -0.542, 14.989], [-1.488, 5.784, 14.96], [-3.583, 3.955, 14.978], [-8.262, 3.098, 15.003], [-3.053, 1.245, 15.042], [-5.67, 2.172, 15.094], [-7.229, 6.08, 17.206], [-9.317, 4.296, 17.229], [-6.71, 3.392, 17.262], [-3.048, 9.693, 17.202], [-8.791, 1.566, 17.225], [-6.181, 0.651, 17.271], [-5.131, 7.882, 17.213], [-2.536, 6.987, 17.204], [-8.263, -1.151, 17.217], [-5.661, -2.057, 17.213], [-4.618, 5.184, 17.182], [-2.008, 4.27, 17.229], [-7.749, -3.842, 17.189], [-4.084, 2.464, 17.283], [-1.477, 1.57, 17.241], [-3.564, -0.261, 17.269], [-7.752, 4.581, 19.489], [-9.83, 2.768, 19.47], [-7.224, 1.866, 19.499], [-3.575, 8.196, 19.48], [-9.313, 0.056, 19.478], [-6.702, -0.85, 19.475], [-5.655, 6.381, 19.456], [-3.061, 5.487, 19.467], [-8.799, -2.65, 19.474], [-6.178, -3.554, 19.466], [-5.137, 3.678, 19.476], [-2.524, 2.754, 19.505], [-8.257, -5.352, 19.488], [-4.608, 0.96, 19.519], [-2.004, 0.048, 19.508], [-4.093, -1.759, 19.498]]}, "structure_relaxed_in_r2scan": {"lattice_angstrom": [[-2.085, 10.835, 0.0], [-8.341, -7.223, 0.0], [1.048, -5.34, 37.633]], "species": ["Pd", "Pd", "Pd", "Pd", "Pd", "Pd", "Pd", "Pd", "Pd", "Pd", "Pd", "Pd", "Pd", "Pd", "Pd", "Pd", "Pd", "Pd", "Pd", "Pd", "Pd", "Pd", "Pd", "Pd", "Pd", "Pd", "Pd", "Pd", "Pd", "Pd", "Pd", "Pd", "S", "S", "S", "S", "Cd", "Cd", "Cd", "Cd", "Cd", "Cd", "Pd", "S", "S", "S", "S", "S", "S", "S", "Cd", "Cd", "Cd", "Cd", "Cd", "Cd", "Cd", "S", "S", "S", "S", "S", "S", "S", "Cd", "Cd", "Cd", "Cd", "Cd", "Cd", "Cd", "S", "S", "S", "S", "S", "S", "S", "Cd", "Cd", "Cd", "Cd", "Cd", "Cd", "Cd", "S", "S", "S", "S", "S", "S", "S", "Cd", "Cd", "Cd", "Cd", "Cd", "Cd", "Cd", "S", "S", "S", "S", "S", "S", "S", "Cd", "Cd", "Cd", "Cd", "Cd", "Cd", "Cd", "S", "S", "S", "S", "S", "S", "S", "Cd", "Cd", "Cd", "Cd", "Cd", "Cd", "Cd", "Pd", "Pd", "S", "S", "S", "S", "S", "S", "S", "Pd", "Pd", "Pd", "Pd", "Pd", "Pd", "Pd", "Pd", "Pd", "Pd", "Pd", "Pd", "Pd", "Pd", "Pd", "Pd", "Pd", "Pd", "Pd", "Pd", "Pd", "Pd", "Pd", "Pd", "Pd", "Pd", "Pd", "Pd", "Pd", "Pd", "Pd", "Pd", "Pd", "Pd", "Pd", "Pd", "Pd", "Pd", "Pd", "Pd", "Pd", "Pd", "Pd", "Pd", "Pd", "Pd", "Pd", "Pd", "Pd", "Pd", "Pd", "Pd", "Pd", "Pd", "Pd", "Pd", "Pd", "Pd", "Pd", "Pd", "Pd"], "cartesian_positions_angstrom": [[-5.141, -0.627, -15.905], [-8.279, 2.966, -15.917], [-2.534, -1.545, -15.896], [-6.18, 4.794, -15.864], [-1.501, 5.69, -15.873], [-2.018, 8.386, -15.885], [-0.987, 2.986, -15.873], [-6.725, -5.128, -15.871], [-7.213, -2.431, -15.864], [-4.63, -3.358, -15.852], [-3.067, 1.19, -15.854], [-5.667, 2.091, -15.863], [-0.464, 0.272, -15.852], [-7.744, 0.268, -15.848], [-4.112, 6.574, -15.797], [-3.582, 3.883, -15.794], [-3.527, -0.283, -13.684], [-6.72, 3.257, -13.645], [-9.38, 4.175, -13.653], [-8.249, -1.161, -13.606], [-7.196, 6.026, -13.57], [-5.702, -2.074, -13.569], [-7.771, -3.966, -13.579], [-3.084, 9.583, -13.572], [-5.137, 7.783, -13.56], [-6.138, 0.607, -13.591], [-2.084, 4.2, -13.55], [-2.543, 6.868, -13.546], [-8.766, 1.493, -13.544], [-1.516, 1.491, -13.523], [-4.114, 2.375, -13.509], [-4.648, 5.041, -13.432], [-7.856, 4.48, -11.991], [-4.094, -1.73, -11.965], [-8.787, -2.657, -11.974], [-1.998, 8.4, -11.896], [-0.459, 0.303, -11.353], [-6.184, -3.62, -11.333], [-4.175, 6.561, -11.312], [-7.461, 0.276, -11.321], [-2.537, 2.619, -11.273], [-5.48, 3.184, -11.262], [-4.546, 0.566, -11.265], [-4.201, 0.074, -8.926], [-8.297, 0.013, -8.927], [-2.115, 3.578, -8.904], [-0.037, 0.026, -8.884], [-4.168, 7.194, -8.882], [-6.24, 3.619, -8.846], [-6.254, -3.592, -8.847], [-2.05, 6.004, -8.089], [-2.156, -1.174, -8.092], [-8.349, 2.413, -8.078], [-8.369, -4.794, -8.041], [-6.215, -1.152, -8.038], [-6.255, 6.013, -8.038], [-4.178, 2.41, -7.988], [-8.341, -4.816, -5.5], [-2.085, 6.019, -5.5], [-6.256, -1.204, -5.5], [-8.341, 2.408, -5.5], [-2.085, -1.204, -5.5], [-4.17, 2.408, -5.5], [-6.256, 6.019, -5.5], [-6.256, -3.612, -4.666], [-8.341, 0.0, -4.666], [-4.17, 0.0, -4.666], [-6.256, 3.612, -4.666], [0.0, 0.0, -4.666], [-2.085, 3.612, -4.666], [-4.17, 7.223, -4.666], [-6.256, -3.612, -2.112], [-8.341, 0.0, -2.112], [-4.17, 0.0, -2.112], [-6.256, 3.612, -2.112], [0.0, 0.0, -2.112], [-2.085, 3.612, -2.112], [-4.17, 7.223, -2.112], [-8.341, -4.816, -1.277], [-2.085, 6.019, -1.277], [-6.256, -1.204, -1.277], [-8.341, 2.408, -1.277], [-2.085, -1.204, -1.277], [-4.17, 2.408, -1.277], [-6.256, 6.019, -1.277], [-8.341, -4.816, 1.277], [-2.085, 6.019, 1.277], [-6.256, -1.204, 1.277], [-8.341, 2.408, 1.277], [-2.085, -1.204, 1.277], [-4.17, 2.408, 1.277], [-6.256, 6.019, 1.277], [-6.256, -3.612, 2.112], [-8.341, 0.0, 2.112], [-4.17, 0.0, 2.112], [-6.256, 3.612, 2.112], [0.0, 0.0, 2.112], [-2.085, 3.612, 2.112], [-4.17, 7.223, 2.112], [-6.256, -3.612, 4.666], [-8.341, 0.0, 4.666], [-4.17, 0.0, 4.666], [-6.256, 3.612, 4.666], [0.0, 0.0, 4.666], [-2.085, 3.612, 4.666], [-4.17, 7.223, 4.666], [-8.341, -4.816, 5.5], [-2.085, 6.019, 5.5], [-6.256, -1.204, 5.5], [-8.341, 2.408, 5.5], [-2.085, -1.204, 5.5], [-4.17, 2.408, 5.5], [-6.256, 6.019, 5.5], [-1.958, -1.161, 8.026], [-4.038, 2.354, 8.045], [-8.381, -4.815, 8.059], [-2.138, 6.019, 8.056], [-8.351, 2.307, 8.056], [-6.314, -1.218, 8.032], [-6.292, 5.945, 8.066], [-6.205, 3.44, 8.63], [-4.111, -0.096, 8.727], [-4.219, 7.255, 8.88], [-6.303, -3.595, 9.007], [-8.394, -0.077, 8.984], [-10.318, 3.659, 9.002], [-2.059, 3.661, 9.061], [-6.291, 6.335, 10.622], [-4.873, -1.886, 10.829], [-5.058, 0.382, 11.182], [-6.072, 4.038, 11.158], [-3.656, 8.195, 11.246], [-7.712, -3.842, 11.257], [-9.592, 3.512, 11.541], [-2.616, 4.454, 11.548], [-8.567, -0.241, 11.582], [-5.554, 2.215, 12.428], [-2.377, 6.82, 12.6], [-4.617, 5.018, 12.644], [-8.882, -2.447, 12.649], [-8.458, -5.501, 12.644], [-3.053, 9.877, 12.692], [-7.725, 4.503, 12.654], [-6.567, -0.582, 12.712], [-8.43, 1.757, 12.71], [-5.997, -3.537, 12.674], [-5.306, 7.839, 12.707], [-3.575, -0.138, 12.771], [-2.799, 2.571, 12.768], [-4.084, 6.678, 14.892], [-7.216, -2.316, 14.883], [-6.183, 4.908, 14.892], [-1.992, 8.488, 14.901], [-0.973, 3.087, 14.894], [-2.522, -1.463, 14.94], [-6.715, -5.046, 14.9], [-0.453, 0.367, 14.964], [-7.748, 0.384, 14.983], [-4.622, -3.241, 14.943], [-5.123, -0.54, 14.998], [-1.486, 5.79, 14.98], [-3.577, 3.981, 14.982], [-8.261, 3.109, 15.003], [-3.057, 1.247, 15.035], [-5.666, 2.182, 15.025], [-7.225, 6.076, 17.201], [-9.308, 4.307, 17.222], [-6.695, 3.389, 17.244], [-3.044, 9.7, 17.219], [-8.787, 1.575, 17.232], [-6.17, 0.662, 17.265], [-5.129, 7.878, 17.228], [-2.526, 6.995, 17.22], [-8.255, -1.148, 17.217], [-5.656, -2.052, 17.215], [-4.612, 5.184, 17.194], [-2.009, 4.268, 17.241], [-7.748, -3.833, 17.187], [-4.082, 2.461, 17.274], [-1.48, 1.576, 17.234], [-3.562, -0.261, 17.276], [-7.752, 4.566, 19.493], [-9.824, 2.764, 19.486], [-7.218, 1.858, 19.505], [-3.574, 8.187, 19.506], [-9.308, 0.052, 19.496], [-6.704, -0.854, 19.489], [-5.661, 6.369, 19.479], [-3.061, 5.482, 19.494], [-8.8, -2.654, 19.481], [-6.182, -3.569, 19.471], [-5.134, 3.662, 19.488], [-2.529, 2.746, 19.515], [-8.262, -5.361, 19.487], [-4.608, 0.951, 19.528], [-2.005, 0.044, 19.526], [-4.094, -1.765, 19.517]]}}, {"contact_face": "(111)", "contact_strains_percent": [0.6, 0.6], "area_angstrom2": 60.2, "formula": "Cd28Pd54S31", "electron_barrier_eV": 0.16, "hole_barrier_eV": 2.01, "interface_energy_J_per_m2": 0.68, "rough_electron_barrier_at_the_opposite_face_eV": 0.65, "depth_of_the_deepest_atom_whose_bonding_differs_from_the_bulks_angstrom": 4.2, "k_mesh": [4, 4, 1], "largest_force_eV_per_angstrom": 0.066, "relaxation_settled": true, "thickest_mixed_layer_angstrom": 2.5, "contact_atoms": 54, "contact_atoms_over_3.6_angstrom_from_the_semiconductors": 27, "structure_from_the_learned_potential": {"lattice_angstrom": [[8.341, 0.0, 0.0], [-4.17, 7.223, 0.0], [-4.437, 2.571, 37.425]], "species": ["Pd", "Pd", "Pd", "Pd", "Pd", "Pd", "Pd", "Pd", "Pd", "Pd", "Pd", "Pd", "Pd", "Pd", "Cd", "Pd", "Pd", "Pd", "S", "S", "S", "Cd", "Cd", "Pd", "Cd", "S", "S", "S", "S", "Cd", "Cd", "Cd", "Cd", "S", "S", "S", "S", "Cd", "Cd", "Cd", "Cd", "S", "S", "S", "S", "Cd", "Cd", "Cd", "Cd", "S", "S", "S", "S", "Cd", "Cd", "Cd", "Cd", "S", "S", "S", "S", "Cd", "Cd", "Cd", "Cd", "S", "S", "S", "S", "Cd", "Cd", "Cd", "Cd", "Pd", "Pd", "S", "S", "S", "Pd", "Pd", "Pd", "Pd", "Pd", "Pd", "Pd", "S", "Pd", "Pd", "Pd", "Pd", "Pd", "Pd", "Pd", "Pd", "Pd", "Pd", "Pd", "Pd", "Pd", "Pd", "Pd", "Pd", "Pd", "Pd", "Pd", "Pd", "Pd", "Pd", "Pd", "Pd", "Pd", "Pd", "Pd"], "cartesian_positions_angstrom": [[-1.78, 6.095, -16.005], [1.015, 6.11, -15.994], [3.803, 1.293, -15.967], [2.404, 3.694, -15.968], [-0.404, 3.671, -15.962], [3.78, 6.081, -15.934], [0.989, 1.303, -15.922], [5.149, 3.686, -15.896], [6.574, 1.295, -15.876], [-0.368, 6.897, -13.759], [-3.166, 6.912, -13.728], [2.397, 2.053, -13.71], [-1.766, 4.484, -13.707], [2.418, 6.973, -13.676], [1.001, 4.504, -13.668], [5.25, 2.072, -13.56], [-0.329, 2.116, -13.508], [3.796, 4.543, -13.455], [-1.775, 6.108, -12.058], [3.742, 2.726, -11.994], [2.607, 5.79, -11.711], [4.77, 0.225, -11.296], [-1.369, 3.287, -11.288], [1.477, 3.086, -11.276], [0.237, 0.616, -11.248], [1.934, 3.567, -8.943], [6.19, 3.604, -8.911], [4.228, 0.05, -8.856], [-4.146, 7.231, -8.797], [-2.037, 6.019, -8.079], [2.108, 5.95, -8.072], [4.044, 2.474, -8.061], [-0.095, 2.406, -7.989], [2.085, 6.019, -5.5], [4.17, 2.408, -5.5], [-2.085, 6.019, -5.5], [0.0, 2.408, -5.5], [0.0, 0.0, -4.666], [-2.085, 3.612, -4.666], [4.17, 0.0, -4.666], [2.085, 3.612, -4.666], [0.0, 0.0, -2.112], [-2.085, 3.612, -2.112], [4.17, 0.0, -2.112], [2.085, 3.612, -2.112], [2.085, 6.019, -1.277], [4.17, 2.408, -1.277], [-2.085, 6.019, -1.277], [0.0, 2.408, -1.277], [2.085, 6.019, 1.277], [4.17, 2.408, 1.277], [-2.085, 6.019, 1.277], [0.0, 2.408, 1.277], [0.0, 0.0, 2.112], [-2.085, 3.612, 2.112], [4.17, 0.0, 2.112], [2.085, 3.612, 2.112], [0.0, 0.0, 4.666], [-2.085, 3.612, 4.666], [4.17, 0.0, 4.666], [2.085, 3.612, 4.666], [2.085, 6.019, 5.5], [4.17, 2.408, 5.5], [-2.085, 6.019, 5.5], [0.0, 2.408, 5.5], [0.113, 2.424, 7.989], [2.096, 6.099, 8.049], [-2.005, 6.085, 8.097], [4.14, 2.34, 8.173], [6.306, 3.499, 8.608], [0.022, 0.025, 8.837], [2.067, 3.708, 8.968], [0.112, 7.166, 9.266], [-2.149, 5.372, 10.55], [3.786, 2.182, 10.77], [0.254, 4.778, 10.84], [3.909, 4.862, 10.842], [-0.596, 1.317, 11.194], [-0.175, 6.644, 12.081], [1.425, 1.452, 12.216], [2.084, 4.196, 12.231], [3.748, 6.536, 12.404], [-0.677, 3.476, 12.396], [5.898, 1.339, 12.461], [5.023, 4.02, 12.593], [3.555, 1.445, 13.075], [-0.669, 5.39, 14.578], [2.118, 5.528, 14.629], [3.492, 3.123, 14.648], [7.699, 0.711, 14.662], [0.779, 3.061, 14.662], [2.11, 0.576, 14.738], [6.297, 3.048, 14.749], [4.9, 5.519, 14.767], [4.892, 0.59, 14.821], [-0.641, 2.256, 16.974], [-2.037, 4.658, 16.967], [4.897, 2.255, 17.004], [-3.448, 7.076, 16.977], [3.5, 4.646, 16.958], [2.13, 2.253, 16.96], [2.143, 7.064, 16.968], [0.737, 4.666, 16.924], [-0.664, 7.039, 16.992], [6.29, 3.063, 19.228], [4.902, 5.454, 19.222], [3.505, 3.058, 19.242], [7.684, 0.644, 19.218], [2.11, 5.454, 19.23], [0.746, 3.071, 19.215], [4.897, 0.633, 19.234], [-0.648, 5.455, 19.218], [2.126, 0.645, 19.218]]}, "structure_relaxed_in_r2scan": {"lattice_angstrom": [[8.341, 0.0, 0.0], [-4.17, 7.223, 0.0], [-4.389, 2.556, 37.448]], "species": ["Pd", "Pd", "Pd", "Pd", "Pd", "Pd", "Pd", "Pd", "Pd", "Pd", "Pd", "Pd", "Pd", "Pd", "Cd", "Pd", "Pd", "Pd", "S", "S", "S", "Cd", "Cd", "Pd", "Cd", "S", "S", "S", "S", "Cd", "Cd", "Cd", "Cd", "S", "S", "S", "S", "Cd", "Cd", "Cd", "Cd", "S", "S", "S", "S", "Cd", "Cd", "Cd", "Cd", "S", "S", "S", "S", "Cd", "Cd", "Cd", "Cd", "S", "S", "S", "S", "Cd", "Cd", "Cd", "Cd", "S", "S", "S", "S", "Cd", "Cd", "Cd", "Cd", "Pd", "Pd", "S", "S", "S", "Pd", "Pd", "Pd", "Pd", "Pd", "Pd", "Pd", "S", "Pd", "Pd", "Pd", "Pd", "Pd", "Pd", "Pd", "Pd", "Pd", "Pd", "Pd", "Pd", "Pd", "Pd", "Pd", "Pd", "Pd", "Pd", "Pd", "Pd", "Pd", "Pd", "Pd", "Pd", "Pd", "Pd", "Pd"], "cartesian_positions_angstrom": [[-1.782, 6.095, -16.018], [1.02, 6.1, -15.998], [3.813, 1.295, -15.983], [2.404, 3.695, -15.976], [-0.397, 3.662, -15.959], [3.775, 6.075, -15.928], [0.992, 1.299, -15.919], [5.151, 3.68, -15.915], [6.578, 1.294, -15.865], [-0.352, 6.899, -13.78], [-3.159, 6.905, -13.73], [2.395, 2.037, -13.738], [-1.76, 4.492, -13.738], [2.425, 6.982, -13.682], [1.005, 4.494, -13.682], [5.255, 2.083, -13.545], [-0.321, 2.108, -13.488], [3.79, 4.545, -13.471], [-1.755, 6.096, -12.059], [3.711, 2.723, -12.0], [2.581, 5.799, -11.695], [4.767, 0.235, -11.314], [-1.411, 3.31, -11.307], [1.428, 3.054, -11.278], [0.226, 0.572, -11.256], [1.952, 3.576, -8.946], [6.201, 3.609, -8.896], [4.242, 0.056, -8.857], [-4.132, 7.241, -8.776], [-2.02, 6.028, -8.088], [2.115, 5.956, -8.083], [4.048, 2.472, -8.069], [-0.072, 2.426, -7.994], [2.085, 6.019, -5.5], [4.17, 2.408, -5.5], [-2.085, 6.019, -5.5], [0.0, 2.408, -5.5], [0.0, 0.0, -4.666], [-2.085, 3.612, -4.666], [4.17, 0.0, -4.666], [2.085, 3.612, -4.666], [0.0, 0.0, -2.112], [-2.085, 3.612, -2.112], [4.17, 0.0, -2.112], [2.085, 3.612, -2.112], [2.085, 6.019, -1.277], [4.17, 2.408, -1.277], [-2.085, 6.019, -1.277], [0.0, 2.408, -1.277], [2.085, 6.019, 1.277], [4.17, 2.408, 1.277], [-2.085, 6.019, 1.277], [0.0, 2.408, 1.277], [0.0, 0.0, 2.112], [-2.085, 3.612, 2.112], [4.17, 0.0, 2.112], [2.085, 3.612, 2.112], [0.0, 0.0, 4.666], [-2.085, 3.612, 4.666], [4.17, 0.0, 4.666], [2.085, 3.612, 4.666], [2.085, 6.019, 5.5], [4.17, 2.408, 5.5], [-2.085, 6.019, 5.5], [0.0, 2.408, 5.5], [0.1, 2.418, 7.979], [2.079, 6.121, 8.029], [-2.014, 6.048, 8.09], [4.138, 2.363, 8.132], [6.308, 3.463, 8.748], [0.037, 0.006, 8.836], [2.055, 3.728, 8.956], [0.072, 7.191, 9.248], [-2.147, 5.385, 10.598], [3.81, 2.241, 10.749], [0.312, 4.777, 10.853], [3.899, 4.822, 10.868], [-0.609, 1.276, 11.15], [-0.12, 6.685, 12.018], [1.406, 1.433, 12.206], [2.096, 4.179, 12.292], [3.703, 6.522, 12.428], [-0.671, 3.444, 12.369], [5.928, 1.34, 12.51], [5.053, 4.028, 12.64], [3.529, 1.424, 13.064], [-0.672, 5.393, 14.529], [2.128, 5.524, 14.666], [3.506, 3.117, 14.649], [7.718, 0.702, 14.685], [0.776, 3.072, 14.654], [2.115, 0.585, 14.746], [6.312, 3.054, 14.756], [4.904, 5.536, 14.784], [4.887, 0.587, 14.822], [-0.647, 2.273, 16.967], [-2.055, 4.668, 16.97], [4.881, 2.264, 17.015], [-3.472, 7.084, 16.999], [3.488, 4.649, 16.974], [2.112, 2.268, 16.97], [2.122, 7.078, 16.988], [0.716, 4.693, 16.917], [-0.69, 7.051, 17.001], [6.31, 3.057, 19.236], [4.917, 5.452, 19.246], [3.521, 3.05, 19.274], [7.697, 0.643, 19.236], [2.126, 5.446, 19.254], [0.759, 3.065, 19.229], [4.908, 0.626, 19.251], [-0.635, 5.451, 19.22], [2.138, 0.641, 19.237]]}}], "notes_on_the_results": {"notes": ["in cells 2 and 3 the two interfaces together are rich in the semiconductor's anions, as the search could choose among a face's endings and add atoms; a real contact with fewer to draw on could have another barrier", "at electron barriers under 0.18 eV the Fermi level is inside r²SCAN's own conduction band, whose electrons may hold the barrier up", "in 1 of its 3 cells the two crystals have mixed, so the interface isn't abrupt: the barrier there is that of the mixed layer found, and not of the contact's own crystal and face, and the interface energy includes the heat of that reaction, as far as this thin cell and short search let it go", "the search could add or remove atoms at the chemical potentials given, as if from a reservoir, and the interface energy includes what that gained; had the two crystals been their only source, with pure elements left over, the same cells would give 0.87 J/m², or less if those elements reacted in turn", "the calculated gap is 0.2 to 0.4 eV narrower than the measured one"]}, "run_times": ["structure search with the learned potential PET-MAD, 3 runs (84 to 197 atoms): 549 to 1,307 s each on 16 vCPUs (AMD EPYC).", "r²SCAN relaxation in our DFT code, 3 runs (84 to 197 atoms): 83 to 545 s each on 16 vCPUs (Intel Xeon).", "r²SCAN single point in our DFT code (84 atoms): 476 s on 16 vCPUs (Intel Xeon).", "r²SCAN single point in our DFT code (197 atoms): 303 s on 60 vCPUs (AMD EPYC).", "r²SCAN single point in our DFT code (113 atoms): 550 s on 16 vCPUs (Intel Xeon)."]}